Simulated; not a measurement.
{"formula": "Sr2SnBiP", "space_group": "P2_1/m", "property": "Bader charges", "method": {"name": "r²SCAN+rVV10, with Bader's analysis of the density", "program": "our DFT code", "known_error": "In our tests on over 100 crystals, our DFT code's and VASP's mean charges of an element differed by 0.01 e in the median, and by about 0.3 e at most, in perchlorates, where our DFT code's match a calculation with all the electrons."}, "notes": ["A Bader charge is not an oxidation state: in a salt it's usually smaller, and in an alloy it also counts how the atoms share the space.", "Our own script averages the atoms' charges, and gives any maximum of the density on a bond between two like atoms of a non-metal or metalloid to those atoms.", "The values leave out spin–orbit coupling.", "The remaining notes are on the crystal's structure and ground state.", "The ground state's two gaps alone don't show whether spin–orbit coupling has inverted the bands.", "Without spin–orbit coupling, the gap in r²SCAN+rVV10 of a compound of Pb, Bi or Po can be far wider than the real one, as it is in PbTe and Bi₂Te₃.", "With spin–orbit coupling a gap in r²SCAN+rVV10 is usually too narrow, unless the bands are inverted, so it needn't be nearer the real one than the gap without."], "values": {"mean_charges_e": {"Sr": 1.41, "Sn": -0.18, "Bi": -0.92, "P": -1.72}, "mean_basin_volumes_Å3": {"Sr": 21.9, "Sn": 37.6, "Bi": 48.8, "P": 39.3}}, "structure": {"cell": {"a": 7.124, "b": 4.492, "c": 10.996, "beta": 105.62}, "sites": [["Sr", "2e", 0.1285, 0.25, 0.3648], ["Sr", "2e", 0.7746, 0.25, 0.0107], ["Sn", "2e", 0.3424, 0.25, 0.7804], ["Bi", "2e", 0.6381, 0.25, 0.3923], ["P", "2e", 0.0013, 0.25, 0.8238]], "relaxed_in": "r²SCAN+rVV10", "starting_structure": "a calculated one from the Alexandria database"}, "ground_state": {"method": "r²SCAN+rVV10", "program": "our DFT code", "energy_above_hull_meV_per_atom": 54, "magnetic_order": "none"}, "run_times": {"this_property": ["Our DFT code, r²SCAN+rVV10 single point with Bader charges (10 atoms, 120 k-points): 15 s on 16 vCPUs (AMD EPYC)."]}}